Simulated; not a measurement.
{"formula": "YSc2Al9", "space_group": "P4/mmm", "property": "plasma frequency and Fermi velocity", "method": {"name": "r²SCAN", "program": "The DFT code and BoltzTraP2 26.3.1", "known_error": "In our tests on 28 metals, its plasma frequencies missed the measured ones by 13% in the median and were mostly too high, most of all in the magnets Fe and FeSn, at 1.7 and 2.6 times the measured."}, "notes": ["BoltzTraP2 interpolated the bands from 624 irreducible k-points. The sums over the Fermi surface are at 300 K, without spin–orbit coupling. The plasma frequency is Drude's, unscreened. All electrons are taken to have one mean free path λ, which isn't calculated. Correlations that make electrons heavier are left out."], "values": {"plasma_frequency_eV": 5.67, "rms_fermi_velocity_1e5_m_per_s": 8.75, "resistivity_times_mean_free_path_1e-16_ohm_m2": 14.2, "lowest_plasma_frequency_eV": 5.49, "highest_plasma_frequency_eV": 5.76, "resistivity_times_mean_free_path_along_best_axis_1e-16_ohm_m2": 13.7, "resistivity_times_mean_free_path_along_worst_axis_1e-16_ohm_m2": 15.2}, "structure": {"cell": {"a": 4.143, "c": 12.409}, "sites": [["Y", "1a", 0, 0, 0], ["Sc", "2g", 0, 0, 0.3369], ["Al", "1c", 0.5, 0.5, 0], ["Al", "2e", 0, 0.5, 0.5], ["Al", "2h", 0.5, 0.5, 0.3361], ["Al", "4i", 0, 0.5, 0.1742]], "relaxed_in": "r²SCAN", "starting_structure": "a calculated one from the Alexandria database"}, "ground_state": {"method": "r²SCAN", "program": "dft", "energy_above_hull_meV_per_atom": 15, "magnetic_order": "none"}, "notes_on_the_results": {"notes": ["The plasma frequency is 5.76 eV in the ab plane and 5.49 along c, with a root mean square of 5.67. On their own k-mesh, these sums have 0.28 states per eV and atom at the Fermi level.", "The resistivity times λ is 13.7 × 10⁻¹⁶ Ω m² in the ab plane and 15.2 along c, with a harmonic mean of 14.2."]}, "run_times": {"this_property": ["r²SCAN single point with band energies (12 atoms, 196 k-points, bands at 50 k-points): 12 s on 4 vCPUs (AMD EPYC).", "r²SCAN single point with band energies, 6 runs (12 atoms, 196 k-points): from 7 s (bands at 105 k-points) to 11 s (bands at 243 k-points) on 16 vCPUs (AMD EPYC), summing to 57 s.", "BoltzTraP2, band interpolation and Boltzmann transport, 4 runs (12 atoms, 6 bands): from 9 s (243 irreducible k-points) to 13 s (624 irreducible k-points) on 4 vCPUs (AMD EPYC), summing to 47 s.", "Together these used 19 vCPU-minutes."]}}